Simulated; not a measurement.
{"fragment": "cyclo[C(CH3)CH2CH2CH2CH2]", "formula": "C6H11", "face": "D0₂₃-ZrAl₃(110)", "about": "Part of a network of reactions for the thermal atomic layer deposition of ZrAl3 on itself. The slab was cut from the crystal at rev-vdW-DF2's lattice (a = 4.007, c = 17.296 Å), and is 8.6 Å thick, with its lowest 57% of atoms held and Al outermost. In rev-vdW-DF2 it had the lowest surface energy of 26 endings of 5 low-index faces that aren't polar, each in its smallest cell, at chemical potentials midway between those of the film's equilibria with its two neighbouring solids. In rev-vdW-DF2's tests of this slab with Cl, CO and an adatom, a finer k-mesh than the energies' moved an energy of adsorption by up to 0.03 eV (1.9%), a wider cell (where the site was the same) by 0.01 eV (0.7%), and more held layers by 0.05 eV (3.6%), where the percentages are of those energies' mean size. The film is taken to be this form of the crystal, though it may grow in another, or be amorphous.", "method": "Plane-wave PAW DFT. rev-vdW-DF2 made the structures and vibrations, from starts that learned potentials proposed, and r²SCAN+rVV10, optB88-vdW and RPBE are single points on those structures. optB88-vdW is close kin to rev-vdW-DF2, so their agreement shows little, and RPBE has no dispersion, so it binds large fragments too weakly. A star marks what is adsorbed. Each fragment is alone in its cell on a clean face, where a film that grows is crowded and rough. Energies are electronic, with no zero-point energy unless they say so. The slab is Al66Zr18, with its lowest 48 atoms held, in a cell of 1.47 nm² by 25 Å, with a dipole correction. Its k-mesh is 2×2 shifted for structures and 3×3 shifted for energies, which are extrapolated from a Gaussian smearing of 0.2 eV. Each energy had a search for lower electronic states. rev-vdW-DF2's also tested for a magnet, and the other methods have spin only where it found one. Free molecules and solids were relaxed in rev-vdW-DF2 too, in cells and meshes of their own, and each method has one cutoff for them and the slab. Atoms count as bonded within 1.22 times the sum of their covalent radii plus 0.1 Å, and hollows of different stacking aren't told apart. Wavenumbers are with the slab held still, so by the reduced mass the stretch of a bond to one of its atoms is too low, by up to about half where that atom is much the lighter.", "search": "The learned potential PET-MAD relaxed 112 starts, which were made by docking it at random sites. It then tried 96 changes to the lowest. Another learned potential relaxed 144 more starts. DFT relaxed 5 of the proposed structures.", "known_errors": ["Against 9 binding energies of H, O and small molecules on Ru, Rh and Ir, derived from measurements, the mean absolute error was 0.33 eV (29% of the mean size) in rev-vdW-DF2, 0.49 (43%) in r²SCAN+rVV10, 0.33 (29%) in optB88-vdW and 0.29 (25%) in RPBE. In rev-vdW-DF2, all of them were too strong. RPBE's error is mostly that of NH₃ and two alkanes, which it binds too weakly or not at all. In rev-vdW-DF2, 7 differences between them of over 0.2 eV (0.61 on average) were 25% off, and 100% had the right sign. So rev-vdW-DF2 missed our pass mark (0.2 eV and 25%, with differences under 50% off and 85% right in sign). Trends between faces are barely tested. No measured case had a halogen, a precursor or a large ligand, or was on Mo or a compound.", "A random 75 early fragments were searched again, about three times as hard and from another seed. In rev-vdW-DF2 that found a state over 0.1 eV lower (3% of a mean formation energy) in 6 of them, by at most 0.8 eV. The larger ones among them had had about 50 to 65 starts on PET-MAD, where later ones have 112."], "formation_energy_eV": {"reaction": "6 CH4(g) → cyclo[C(CH3)CH2CH2CH2CH2]* + 6.5 H2(g)", "rev-vdW-DF2": 4.02, "r²SCAN+rVV10": 4.68, "optB88-vdW": 3.95, "RPBE": 5.77, "range": "1.82 eV, 40% of their mean size (0.73 eV without RPBE)", "signs": "agree"}, "in_rev-vdW-DF2": {"bonded": "C to 1 Al", "bonds_to_the_slab_Å": {"C5–Al(s)": [2.07]}, "own_bonds_Å": {"C1–C5": 1.53, "C5–C6": 1.54, "C6–C9": 1.54, "C9–C12": 1.55, "C5–C15": 1.54, "C12–C15": 1.54}, "bader_charge_e": -0.76, "bader_charges_e": {"C1": 0.01, "C5": -0.54, "C6": 0.02, "C9": 0.02, "C12": 0.03, "C15": 0.03}, "work_function_eV": {"clean": 4.21, "with_it": 4.19}, "largest_move_of_a_slab_atom_Å": 0.27, "poses_and_their_eV_above_it_on_the_structures_mesh": [["C to 1 Al", 0.0], ["C to 1 Al", 0.04]], "structure_Å": "C1 0.00 0.00 2.66; H2 0.03 -0.16 3.76; H3 1.02 0.26 2.33; H4 -0.26 -0.97 2.20; C5 -1.01 1.09 2.31; C6 -0.70 2.42 3.03; H7 -0.39 2.19 4.07; H8 0.13 2.99 2.58; C9 -2.03 3.20 3.03; H10 -2.06 3.89 2.17; H11 -2.14 3.82 3.94; C12 -3.15 2.13 2.91; H13 -3.88 2.18 3.72; H14 -3.71 2.28 1.97; C15 -2.41 0.78 2.87; H16 -2.97 0.01 2.31; H17 -2.30 0.38 3.90; Al(s) -0.97 1.40 0.27"}, "run_times": ["a search for a fragment's poses with the learned potential PET-MAD (101 atoms): 750 s on 16 vCPUs (AMD EPYC).", "relaxations with a learned potential, and not DFT (101 atoms): 26 s on one shared H100.", "rev-vdW-DF2 relaxation of a slab, 6 runs (84 to 101 atoms): 34 to 690 s each on 16 vCPUs (AMD EPYC, Intel Xeon).", "rev-vdW-DF2 single point on a slab, with a search for lower electronic states, 3 runs (84 to 101 atoms): 63 to 272 s each on 16 vCPUs (AMD EPYC, Intel Xeon).", "r²SCAN+rVV10 single point on a slab, with a search for lower electronic states, 2 runs (84 to 101 atoms): 99 to 235 s each on 16 vCPUs (AMD EPYC, Intel Xeon).", "optB88-vdW single point on a slab, with a search for lower electronic states, 2 runs (84 to 101 atoms): 56 to 100 s each on 16 vCPUs (AMD EPYC, Intel Xeon).", "RPBE single point on a slab, with a search for lower electronic states, 2 runs (84 to 101 atoms): 31 to 66 s each on 16 vCPUs (AMD EPYC, Intel Xeon).", "rev-vdW-DF2 force constants of an adsorbate by finite differences in the DFT code, 3 runs (101 atoms): 477 to 554 s each on 16 vCPUs (AMD EPYC, Intel Xeon)."]}